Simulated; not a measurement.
{"formula": "Zn2Mn9O13", "space_group": "P-1", "property": "band gap and magnetic moments under pressure", "method": {"name": "r²SCAN+U (U = 1.7 eV on Mn), from cells of slightly less and more volume with the shape and atoms relaxed, at 0 K", "program": "dft", "known_error": "In our tests of r²SCAN on nine mostly stiff crystals without moments, the gap's dE/d ln V was on average 1.0 eV from the measured one and its dE/dP 7 meV per GPa, though a soft crystal's error per GPa can be many times that, and those tests say nothing of a magnet's slopes."}, "notes": ["The remaining notes are on the crystal's structure and ground state.", "In our tests on oxides, the gap in r²SCAN with a U missed measured ones by 0.5 eV on average, and was about as often too wide as too narrow.", "r²SCAN+U can choose the wrong magnetic order, or give one to a crystal that really has none."], "caution": "Some of these results are doubtful; see the notes after them.", "values": {"gap_slope_with_pressure_meV_per_GPa": -2.4, "gap_slope_with_log_volume_eV": 0.22, "least_direct_gap_slope_with_log_volume_eV": null, "log_moment_slope_with_log_volume": 0.1, "hydrostatic_bulk_modulus_GPa": 94.9}, "structure": {"cell": {"a": 3.209, "b": 4.966, "c": 17.709, "alpha": 97.74, "beta": 94.74, "gamma": 93.18}, "sites": [["Zn", "2i", -0.1973, 0.5216, 0.2735], ["Mn", "1a", 0, 0, 0], ["Mn", "2i", 0.2013, 0.302, 0.5391], ["Mn", "2i", 0.3578, 0.5281, 0.9148], ["Mn", "2i", 0.2592, -0.0169, 0.1829], ["Mn", "2i", 0.324, 0.0856, 0.3677], ["O", "1f", 0.5, 0, 0.5], ["O", "2i", 0.2008, 0.1837, 0.6381], ["O", "2i", 0.2658, 0.279, 0.8164], ["O", "2i", 0.094, 0.2187, 0.1003], ["O", "2i", 0.1847, 0.4271, 0.4403], ["O", "2i", 0.3886, 0.7374, 0.0241], ["O", "2i", 0.2822, 0.2884, 0.2741]], "relaxed_in": "r²SCAN+U (U = 1.7 eV on Mn)", "starting_structure": "a calculated one from the Materials Project"}, "ground_state": {"method": "r²SCAN+U", "program": "dft", "energy_above_hull_meV_per_atom": 35, "band_gap_eV": 0.58, "magnetic_order": "antiferromagnetic"}, "notes_on_the_results": {"notes": ["With 2% less and more volume (steps of 0.02 in ln V), and the shape and atoms relaxed, in the same magnetic order, the pressure changes by +1.82 and −1.98 GPa, which is a bulk modulus of 94.9 GPa. Each 1% of volume changes a by 0.52%, b by 0.03% and c by 0.44%, and the angles too.", "The r²SCAN+U gap changes by −6 meV when squeezed and by +3 meV when stretched, so dE/d ln V is 0.22 eV and dE/dP is −2.4 meV per GPa. The two sides differ, so that slope is rough.", "The least direct gap changes by −79 meV when squeezed and by +23 meV when stretched. Those make no single slope. The squeezed side alone gives a dE/d ln V of 3.97 eV and the stretched side 1.13, and neither counts as a result.", "The integral of the spin density's size, which is 1.68 μB per atom, changes by −0.18% when squeezed and by +0.20% when stretched, so d ln m/d ln V is 0.10.", "A slope of under 1 eV in the volume is within the method's error, so even its sign is unsure.", "The remaining notes are on the crystal's structure and ground state.", "The crystal's relaxation moved far from the starting structure."]}, "run_times": {"this_property": ["r²SCAN+U relaxation in a fixed cell, 9 runs (48 atoms, 72 k-points, spin-polarised): from 82 s (5 steps) to 4.0 min (6 steps) on 16 vCPUs, summing to 20 min.", "r²SCAN+U single point with band energies, 3 runs (48 atoms, 72 k-points, bands at 55 k-points, spin-polarised): 67 to 68 s each on 16 vCPUs (AMD EPYC), summing to 3.4 min.", "Together these used 6.3 vCPU-hours."]}}